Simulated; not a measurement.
{"formula": "Mo2Pd3Pt", "space_group": "Pmm2", "property": "Bader charges", "method": {"name": "r²SCAN, with Bader's analysis of the density", "program": "our DFT code", "known_error": "In our tests on over 100 crystals, our DFT code's and VASP's mean charges of an element differed by 0.01 e in the median, and by about 0.3 e at most, in perchlorates, where our DFT code's match a calculation with all the electrons."}, "notes": ["Sites are numbered by element in the order of the structure's list, and are given only where an element's atoms differ by 0.05 e or more.", "A Bader charge is not an oxidation state: in a salt it's usually smaller, and in an alloy it also counts how the atoms share the space.", "Our own script averages the atoms' charges, and gives any maximum of the density on a bond between two like atoms of a non-metal or metalloid to those atoms.", "Electrons between the atoms, as in an electride, count as an atom's unless the density has a maximum there.", "The values leave out spin–orbit coupling."], "values": {"mean_charges_e": {"Mo": 0.93, "Pd": -0.39, "Pt": -0.68}, "charges_of_unlike_sites_e": {"Mo1": 0.96, "Mo2": 0.89, "Pd1": -0.35, "Pd2": -0.42, "Pd3": -0.4}, "mean_basin_volumes_Å3": {"Mo": 13.4, "Pd": 15.1, "Pt": 17.1}}, "structure": {"cell": {"a": 2.749, "b": 3.945, "c": 8.233}, "sites": [["Mo", "1a", 0, 0, 0], ["Mo", "1d", 0.5, 0.5, 0.4984], ["Pd", "1a", 0, 0, 0.3358], ["Pd", "1a", 0, 0, 0.6642], ["Pd", "1d", 0.5, 0.5, 0.8305], ["Pt", "1d", 0.5, 0.5, 0.1616]], "relaxed_in": "r²SCAN", "starting_structure": "a calculated one from the Open Quantum Materials Database"}, "ground_state": {"method": "r²SCAN", "program": "our DFT code", "energy_above_hull_meV_per_atom": 3, "magnetic_order": "none"}, "run_times": {"this_property": ["Our DFT code, r²SCAN single point with Bader charges (6 atoms, 936 k-points): 37 s on 4 vCPUs (AMD EPYC)."]}}